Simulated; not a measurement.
{"material": "amorphous SiO₂/largely crystalline HfO₂ with an oxide layer of 50% Dy and 50% Ra", "family": "dipole layers between amorphous silica and largely crystalline hafnia", "design": {"dopant": "Dy", "codopant": "Ra", "share": 50}, "added_cations_1e14_per_cm2": {"Dy": 3.63, "Ra": 3.63}, "method": "Learned potentials made this structure. NEP89 quenched the two films, and PET-MAD relaxed them, and then, with every mass set to 25 u, melted the middle of the stack at 5000 K, held it at 3200 K for 4.5 ps, cooled it to 1400 K in 9 ps and then to 100 K, and relaxed it. r²SCAN in our DFT code at 500 eV (PAW, Γ point, dipole correction) then relaxed it for up to 12 steps, towards 0.12 eV/Å. Atoms tagged 0 stayed where the potentials put them, and those tagged 2 moved as one body. The undoped stacks' and crystalline oxides' values were calculated beforehand in our DFT code, with the same PAW files. A threshold shift is the vacuum step of a blank, which is the same stack with a layer of HfO₂, less this stack's. The learned potential is poor for open 4f shells, so it melted Y in place of Dy, and only the DFT relaxation tells the two apart. There Dy is trivalent, with its 4f electrons held in the core, so their levels are left out of the gap.", "check_against_measurements": "This method missed its check: for six elements, differences between mean shifts were 0.32 V off, where 0.25 was allowed and predicting no change gives 0.44. That supports a large change's direction, and not its size. The other quantities are unchecked. Measured with Dy alone, in other stacks: about −0.25 V from a 1 nm cap, of which an unknown share reached the interface (Van Elshocht et al., Journal of Vacuum Science and Technology B 27, 209, 2009). No measured shift was compared for Ra.", "limits": "There is no silicon channel, gate metal or fixed charge, and the layer was put at the interface by hand. The potentials have no explicit long-range electrostatics. PET-MAD's energies favour large dipoles more than r²SCAN's do, so it probably exaggerates differences between layers. The slab's free faces can set its gap. The melt's height is fixed by an assumed volume for each oxide, which the added thickness mostly repeats.", "note": "This is one small glass. Its step scatters from glass to glass by 0.6 to 1.2 V, depending on the layer, so only the mean of many is a prediction. A state's shares are as our DFT code divides it among the atoms, and another division would give other shares.", "caution": "Some of these results are doubtful; see the notes after them.", "zero_of_the_shifts": "The blank only adds HfO₂ to HfO₂, which should shift nothing, yet its vacuum step lies 0.26 ± 0.05 V from that of the stack with no layer, for an unknown cause. So the zero of these shifts is unsure by about that much, and those from the blank were mostly more negative than the measured ones.", "threshold_shift_of_all_cells_V": {"mean": -0.805, "standard_error": 0.084, "cells": 126, "mean_from_the_stack_with_no_layer": -0.534}, "r2SCAN": {"vacuum_step_hafnia_less_silica_eV": -1.001, "slab_gap_eV": 3.606, "highest_filled_state_shares": {"O": 0.96, "Si": 0.0, "Hf": 0.04, "Ra": 0.0, "Dy": 0.0}, "lowest_empty_state_shares": {"O": 0.47, "Si": 0.0, "Hf": 0.52, "Ra": 0.01, "Dy": 0.0}, "threshold_shift_V": -0.276, "largest_force_left_eV_per_angstrom": 0.088, "dopants": {"Dy": {"effective_coordination_number": 4.34, "oxygen_bond_angstrom": 2.213, "share_of_its_oxygens_on_Si": 0.82, "share_of_its_oxygens_on_Hf": 0.24}, "Ra": {"effective_coordination_number": 6.99, "oxygen_bond_angstrom": 2.866, "share_of_its_oxygens_on_Si": 0.22, "share_of_its_oxygens_on_Hf": 0.93}}, "Si_O_Si_bridges": 41, "oxygens_on_one_Si": 14, "O_O_bonds": 0}, "structure_from_the_learned_potentials": {"cell_angstrom": [10.5, 10.5, 30.0], "elements": "O O O O O O Si O Si Si Si O O O O O Si Si Si O O O O O O Si Si Si O O O Si O O O O Si O O O O Si O O O O Si Si O O Si Si O O Si O O O O O Si Si Si Si O O O Si O O O Si O O Hf O O Hf Hf Hf O O O Hf O O O O Hf O O O Hf O O Hf O O O O Hf O Hf O O Hf O O O O O O Hf Hf Hf O Hf Hf O O O Hf Hf O Hf O O O Hf O Hf O O O O O O O O Hf Hf O O Hf O O Ra Dy O O Dy Dy O O O Ra Ra O O O Ra Dy", "tags": "010001100100101110101101100111011110100001101111011100001100000110101010222211121121122122122121222111221222211122111111122211121211212121222211111111111111111111", "positions_angstrom": [[2.609, 7.785, 8.532], [9.349, 5.487, 14.746], [5.663, 5.964, 8.749], [4.306, 8.141, 6.584], [8.296, 1.01, 6.42], [7.649, 9.646, 12.791], [7.696, 5.82, 14.745], [8.242, 5.737, 7.744], [5.286, 4.387, 8.683], [7.153, 8.713, 13.994], [10.488, 8.053, 6.698], [6.395, 3.799, 7.673], [3.726, 2.692, 12.134], [2.153, 3.563, 5.964], [5.471, 3.79, 10.152], [1.061, 9.82, 9.771], [2.607, 3.942, 11.914], [8.825, 5.439, 6.258], [1.27, 8.232, 9.369], [3.838, 4.085, 8.021], [4.603, 0.854, 10.584], [2.942, 8.674, 13.608], [0.274, 1.742, 6.254], [8.02, 4.407, 11.786], [2.148, 0.598, 11.854], [6.728, 1.001, 6.751], [0.624, 3.317, 6.498], [4.096, 9.625, 14.239], [7.858, 6.52, 10.026], [9.378, 0.431, 11.092], [6.477, 1.127, 8.378], [5.686, 0.26, 9.522], [10.384, 7.738, 15.784], [6.902, 10.187, 10.426], [3.612, 5.13, 12.404], [6.797, 8.0, 7.768], [0.726, 3.671, 9.642], [1.538, 8.068, 6.18], [9.853, 0.628, 8.448], [2.889, 5.972, 6.508], [6.051, 10.086, 6.327], [0.266, 7.438, 12.115], [0.443, 2.127, 10.22], [4.785, 4.361, 5.604], [3.609, 9.858, 15.78], [2.13, 4.094, 10.322], [3.649, 1.062, 11.9], [0.002, 0.548, 9.894], [9.567, 6.902, 5.96], [9.958, 4.542, 10.192], [7.798, 0.265, 11.639], [8.784, 5.493, 10.881], [9.976, 4.324, 5.928], [4.895, 9.647, 8.648], [7.15, 6.618, 8.561], [6.222, 2.207, 5.767], [1.238, 3.734, 12.72], [1.226, 7.419, 10.787], [7.487, 4.775, 5.495], [0.604, 3.731, 8.052], [3.409, 4.463, 6.487], [5.507, 8.925, 7.33], [6.265, 3.812, 6.053], [0.214, 6.42, 14.938], [5.525, 8.815, 14.218], [0.049, 7.833, 8.35], [0.042, 9.057, 18.137], [2.859, 7.511, 6.948], [9.535, 6.466, 11.888], [9.984, 9.557, 6.349], [7.43, 1.762, 12.13], [9.77, 0.587, 6.841], [8.976, 3.634, 22.491], [1.983, 8.885, 22.498], [7.226, 10.299, 22.977], [3.726, 1.239, 24.505], [0.169, 4.717, 20.792], [5.658, 4.469, 16.259], [1.941, 3.77, 20.228], [5.478, 2.386, 24.079], [0.785, 10.301, 15.76], [6.761, 3.078, 17.004], [3.732, 8.93, 24.456], [5.481, 0.992, 20.275], [7.823, 9.179, 15.371], [1.979, 6.163, 22.689], [7.229, 6.49, 24.501], [6.857, 5.473, 20.795], [7.228, 5.049, 22.975], [1.979, 3.636, 22.494], [1.475, 5.592, 15.609], [5.481, 3.632, 22.492], [3.727, 10.298, 22.98], [8.238, 7.724, 19.924], [8.978, 8.883, 22.495], [9.386, 9.719, 16.517], [0.229, 6.49, 24.503], [5.476, 0.912, 22.691], [7.228, 1.24, 24.501], [9.099, 1.196, 16.684], [1.918, 9.193, 17.016], [7.048, 9.95, 20.856], [8.977, 2.387, 24.076], [3.729, 3.681, 24.45], [3.736, 10.451, 20.88], [1.98, 7.634, 24.081], [1.978, 0.913, 22.69], [0.227, 1.241, 24.503], [3.73, 6.488, 24.501], [4.082, 2.534, 20.221], [8.873, 1.085, 19.737], [3.631, 5.027, 20.852], [0.228, 10.3, 22.979], [3.728, 5.049, 22.975], [9.07, 9.586, 19.837], [4.429, 6.27, 15.718], [5.366, 4.192, 20.065], [3.027, 5.451, 17.112], [6.779, 2.635, 20.142], [2.533, 10.108, 18.571], [9.028, 3.414, 18.671], [5.479, 7.635, 24.077], [1.978, 2.386, 24.079], [0.227, 8.931, 24.454], [6.524, 7.635, 20.92], [1.82, 5.04, 18.646], [0.611, 2.179, 20.902], [8.978, 0.91, 22.688], [1.953, 0.739, 20.122], [5.476, 8.884, 22.492], [7.739, 1.708, 18.06], [5.137, 7.743, 19.703], [5.479, 6.161, 22.686], [1.849, 2.281, 18.823], [7.226, 8.932, 24.451], [3.74, 3.817, 16.118], [7.228, 3.683, 24.453], [6.662, 4.601, 14.298], [0.225, 3.682, 24.45], [0.228, 5.05, 22.976], [8.979, 7.635, 24.08], [8.979, 6.162, 22.689], [0.413, 10.011, 20.742], [9.316, 2.873, 20.545], [7.446, 7.123, 13.796], [4.336, 0.434, 13.275], [0.894, 2.541, 16.254], [9.758, 2.762, 12.307], [10.325, 8.868, 12.576], [7.243, 6.014, 16.305], [3.204, 6.498, 13.975], [6.027, 3.572, 12.129], [10.296, 1.535, 13.831], [4.913, 5.003, 18.221], [2.708, 7.446, 17.453], [5.708, 8.576, 17.274], [9.292, 5.95, 18.327], [8.078, 9.736, 18.058], [5.927, 0.703, 18.431], [0.957, 6.714, 13.463], [2.547, 7.582, 20.195], [0.998, 10.305, 13.492]]}, "structure_after_r2SCAN": {"cell_angstrom": [10.5, 10.5, 30.0], "elements": "O O O O O O Si O Si Si Si O O O O O Si Si Si O O O O O O Si Si Si O O O Si O O O O Si O O O O Si O O O O Si Si O O Si Si O O Si O O O O O Si Si Si Si O O O Si O O O Si O O Hf O O Hf Hf Hf O O O Hf O O O O Hf O O O Hf O O Hf O O O O Hf O Hf O O Hf O O O O O O Hf Hf Hf O Hf Hf O O O Hf Hf O Hf O O O Hf O Hf O O O O O O O O Hf Hf O O Hf O O Ra Dy O O Dy Dy O O O Ra Ra O O O Ra Dy", "tags": "010001100100101110101101100111011110100001101111011100001100000110101010222211121121122122122121222111221222211122111111122211121211212121222211111111111111111111", "positions_angstrom": [[2.609, 7.785, 8.532], [9.485, 5.545, 14.736], [5.663, 5.964, 8.749], [4.306, 8.141, 6.584], [8.296, 1.01, 6.42], [7.734, 9.644, 12.737], [7.829, 5.853, 14.729], [8.242, 5.737, 7.744], [5.286, 4.387, 8.683], [7.266, 8.733, 13.963], [10.488, 8.053, 6.698], [6.395, 3.799, 7.673], [3.763, 2.703, 12.108], [2.153, 3.563, 5.964], [5.49, 3.783, 10.141], [1.093, 9.835, 9.729], [2.661, 3.956, 11.874], [8.825, 5.439, 6.258], [1.275, 8.242, 9.359], [3.838, 4.085, 8.021], [4.652, 0.874, 10.566], [3.071, 8.666, 13.506], [0.274, 1.742, 6.254], [8.07, 4.404, 11.724], [2.197, 0.609, 11.793], [6.728, 1.001, 6.751], [0.624, 3.317, 6.498], [4.196, 9.623, 14.172], [7.879, 6.538, 10.013], [9.411, 0.453, 11.062], [6.477, 1.127, 8.378], [5.712, 0.247, 9.519], [10.593, 7.802, 15.724], [6.941, 10.165, 10.394], [3.676, 5.134, 12.346], [6.797, 8.0, 7.768], [0.767, 3.692, 9.638], [1.538, 8.068, 6.18], [9.853, 0.628, 8.448], [2.889, 5.972, 6.508], [6.051, 10.086, 6.327], [0.312, 7.46, 12.096], [0.477, 2.144, 10.195], [4.785, 4.361, 5.604], [3.689, 9.862, 15.694], [2.192, 4.094, 10.278], [3.694, 1.08, 11.874], [0.038, 0.565, 9.88], [9.567, 6.902, 5.96], [10.028, 4.6, 10.175], [7.837, 0.268, 11.601], [8.829, 5.52, 10.862], [9.976, 4.324, 5.928], [4.895, 9.647, 8.648], [7.15, 6.618, 8.561], [6.222, 2.207, 5.767], [1.278, 3.748, 12.655], [1.251, 7.423, 10.757], [7.487, 4.775, 5.495], [0.604, 3.731, 8.052], [3.409, 4.463, 6.487], [5.507, 8.925, 7.33], [6.265, 3.812, 6.053], [0.36, 6.46, 14.894], [5.645, 8.862, 14.182], [0.049, 7.833, 8.35], [0.117, 9.095, 18.068], [2.859, 7.511, 6.948], [9.563, 6.506, 11.87], [9.984, 9.557, 6.349], [7.449, 1.76, 12.081], [9.77, 0.587, 6.841], [9.148, 3.71, 22.391], [2.155, 8.961, 22.398], [7.398, 10.375, 22.876], [3.898, 1.315, 24.405], [0.339, 4.802, 20.693], [5.801, 4.482, 16.189], [2.136, 3.837, 20.11], [5.65, 2.462, 23.979], [0.908, 10.385, 15.717], [6.843, 3.028, 16.863], [3.904, 9.006, 24.356], [5.635, 1.056, 20.19], [7.965, 9.215, 15.316], [2.151, 6.239, 22.588], [7.401, 6.566, 24.4], [7.027, 5.532, 20.705], [7.4, 5.125, 22.874], [2.151, 3.711, 22.393], [1.625, 5.624, 15.534], [5.653, 3.708, 22.392], [3.899, 10.374, 22.879], [8.373, 7.828, 19.765], [9.15, 8.959, 22.394], [9.499, 9.847, 16.446], [0.401, 6.565, 24.402], [5.648, 0.988, 22.59], [7.4, 1.316, 24.4], [9.236, 1.309, 16.565], [2.02, 9.218, 16.934], [7.211, 10.055, 20.77], [9.149, 2.462, 23.976], [3.901, 3.757, 24.35], [3.906, 10.51, 20.784], [2.152, 7.71, 23.98], [2.15, 0.989, 22.59], [0.399, 1.317, 24.403], [3.902, 6.564, 24.401], [4.219, 2.618, 20.164], [9.059, 1.183, 19.666], [3.81, 5.115, 20.76], [0.4, 10.376, 22.878], [3.9, 5.125, 22.874], [9.232, 9.68, 19.724], [4.571, 6.328, 15.632], [5.532, 4.259, 19.988], [3.204, 5.51, 17.038], [6.919, 2.699, 20.042], [2.619, 10.112, 18.499], [9.164, 3.496, 18.553], [5.651, 7.711, 23.976], [2.15, 2.462, 23.978], [0.399, 9.007, 24.354], [6.697, 7.7, 20.808], [1.959, 5.101, 18.543], [0.793, 2.27, 20.779], [9.15, 0.986, 22.588], [2.13, 0.811, 20.02], [5.648, 8.959, 22.391], [7.882, 1.755, 17.977], [5.31, 7.784, 19.613], [5.651, 6.237, 22.586], [2.053, 2.34, 18.713], [7.398, 9.008, 24.35], [3.878, 3.884, 15.994], [7.4, 3.759, 24.352], [6.825, 4.63, 14.237], [0.397, 3.758, 24.349], [0.4, 5.126, 22.875], [9.151, 7.711, 23.979], [9.151, 6.238, 22.588], [0.567, 10.092, 20.656], [9.495, 2.983, 20.418], [7.563, 7.148, 13.77], [4.388, 0.463, 13.241], [1.015, 2.648, 16.156], [9.803, 2.759, 12.252], [10.404, 8.9, 12.55], [7.38, 6.035, 16.281], [3.307, 6.507, 13.92], [6.094, 3.575, 12.126], [10.346, 1.51, 13.737], [5.056, 5.022, 18.133], [2.86, 7.495, 17.364], [5.812, 8.653, 17.171], [9.593, 6.057, 18.241], [8.197, 9.951, 17.971], [6.032, 0.765, 18.36], [1.051, 6.73, 13.396], [2.677, 7.659, 20.113], [1.097, 10.323, 13.477]]}, "notes_on_the_results": {"known_limit": "Where our DFT code holds a lanthanide's 4f shell in the core, it uses pslibrary's PAW files with an added f projector. That projector was set by agreement with VASP, so a repeat in VASP isn't wholly independent. "}, "run_times": ["melt and quench of 2 cells with the learned potential PET-MAD, 64 runs (162 atoms): 3,016 to 5,166 s each on 4 vCPUs (AMD EPYC, Intel Xeon).", "r²SCAN relaxation in our DFT code, 126 runs (162 atoms): 286 to 3,027 s each on 16 vCPUs (AMD EPYC, Intel Xeon).", "HSE06 single point in our DFT code, 4 runs (162 atoms): 567 to 840 s each on 16 vCPUs (AMD EPYC)."]}